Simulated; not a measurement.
{"formula": "Cs3Pm2AcTe6", "space_group": "C2/m", "property": "refractive index and optical absorption", "method": {"name": "r²SCAN+rVV10 by independent particles, moved to HSE06's gap, without excitons, local fields, phonons or spin–orbit coupling", "program": "our DFT code", "known_error": "We have no test with 4f electrons held in the core, and in our tests on 54 other crystals with direct gaps over 1.2 eV, it missed the refractive index measured below the gap by 3% on average."}, "notes": ["If p, d or f levels of Te form a band edge, spin–orbit coupling mixes them, which can brighten a weak or forbidden transition, though not one that parity forbids, and can shrink the spread between polarisations. The 4f electrons of Pm are held in the core, so every transition from or to them is missing, and the real crystal can absorb light below these onsets.", "The onsets share the error of HSE06's gap. In our tests on six semiconductors with 4f electrons in the core, HSE06's gap was narrower than the measured one, mostly an edge of absorption, by 0.35 eV on average and by up to 0.6.", "Coordinates of k are in the reciprocal axes of the conventional cell.", "The remaining notes are on the crystal's structure and ground state.", "Pm is calculated as trivalent, with its 4f electrons held in the core, so their moment and levels are left out. Its PAW file is pslibrary's, regenerated with an added f projector that was set by agreement with VASP.", "The gap in r²SCAN+rVV10 is typically 20 to 30% too narrow, by our tests.", "With spin–orbit coupling a gap in r²SCAN+rVV10 is usually too narrow, so it needn't be nearer the real one than the gap without.", "The ground state's values with spin–orbit coupling are our DFT code's without it, plus the changes that VASP finds in r²SCAN, since our DFT code can't add it with our PAW files that hold 4f electrons in the core."], "caution": "Some of these results are doubtful; see the notes after them.", "structure": {"cell": {"a": 8.121, "b": 14.066, "c": 9.282, "beta": 106.98}, "sites": [["Cs", "2a", 0, 0, 0], ["Cs", "4g", 0, 0.3372, 0], ["Pm", "4h", 0, 0.1671, 0.5], ["Ac", "2d", 0, 0.5, 0.5], ["Te", "4i", 0.2194, 0, 0.6974], ["Te", "8j", 0.2397, 0.3269, 0.6993]], "relaxed_in": "r²SCAN+rVV10", "starting_structure": "a calculated one from the Alexandria database"}, "values": {"refractive_index_at_long_wavelengths": 2.42, "electronic_permittivity": 5.84, "refractive_index_at_589_nm": 2.69, "refractive_index_at_589_nm_by_polarisation": {"perpendicular to the ab plane": 2.56, "along b": 2.75, "along a": 2.76}, "birefringence_at_long_wavelengths": 0.11, "birefringence_at_589_nm": 0.201, "abbe_number": null, "onset_of_direct_absorption_at_1_per_μm_eV": 2.67, "onset_above_band_gap_eV": 0.57, "onset_of_direct_absorption_at_10_per_μm_eV": 2.81, "direct_absorption_at_589_nm_per_μm": 0, "efficiency_of_an_ideal_solar_cell_0.5_μm_thick_by_direct_absorption_percent": 7.2}, "ground_state": {"method": "r²SCAN+rVV10", "program": "our DFT code", "energy_above_hull_meV_per_atom": 5, "magnetic_order_without_4f_moments": "none"}, "notes_on_the_results": {"notes": ["Every transition is moved up by 0.42 eV, which makes the least direct gap 2.54 eV, as in HSE06. The band gap in HSE06 is 2.10 eV, and without phonons nothing is absorbed between the two.", "The transition across r²SCAN+rVV10's least direct gap, at a point near k = (0.5, 0.34, −0.45), is forbidden or nearly so: its Kane energy 2|p|²/m is under 0.01 eV. The first transition at that point whose mean Kane energy is 1 eV or more lies 0.18 eV higher.", "Some polarisation reaches 1 per μm at 2.67 eV, and at 2.75 eV all of them do, a spread of 0.08 eV. The first polarisation lies along a and the last nearly perpendicular to the ab plane, 89° apart.", "Up to 10 eV, the mean ε₂, smoothed by 0.1 eV, has peaks of 8.7 at 3.3 eV and 9.0 at 5.2 eV.", "The mean index rises by 0.3654 from 656 to 486 nm, for an Abbe number of 4.6, which doesn't count, since the crystal absorbs at or near those wavelengths.", "Sunlight (AM1.5G) offers 12.4 mA/cm² above the band gap of 2.10 eV, of which a film 500 nm thick on a mirror, with no reflection at its front, absorbs 4.4 by direct transitions. With only the radiative loss of a perfect absorber with that gap, a film's efficiency would be 7.2%. With so indirect a gap a real film also absorbs with a phonon's help, as silicon does, and could be far more efficient.", "Spin–orbit coupling, which is left out, narrows the least direct gap by an estimated 0.14 eV, and may move the onsets by as much.", "The remaining notes are on the crystal's structure and ground state.", "The ground state's band edges weren't searched for again with spin–orbit coupling, so its gap with that may be too wide."]}, "run_times": {"this_property": ["Our DFT code, HSE06 single point with band energies (12 atoms, 3×3×3 k-mesh, bands at 7 k-points): 5.0 min on 32 vCPUs (Intel Xeon).", "Our DFT code, r²SCAN+rVV10 single point with independent-particle optics, 2 runs (12 atoms, 32 k-points): 2.1 min (1 k-point for the optics, 49 empty bands) and 25 min (106 empty bands, k·p interpolation between the k-points) on 4 vCPUs (Intel Xeon).", "Together these used 4.5 vCPU-hours."]}}